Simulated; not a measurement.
{"formula": "RbPdRhF6", "space_group": "Imma", "property": "relaxed structure and formation energy", "method": {"name": "r²SCAN", "program": "dft", "known_error": "On oxides and halides in our tests, it missed measured formation enthalpies by 0.07 eV per atom and volumes by 1% on average. Its competing phases and elements may have used any of our builds. Put on one zero, their energies agreed within 0.13 meV per atom in nine of ten, but about one magnetic run in fifty ended in another state."}, "notes": ["The hull is built from a list of measured and predicted phases of these elements, in the same method. Most of those were relaxed by a learned potential and then loosely by DFT, which in a few left the potential's cell as it was.", "In our tests the cohesive energies of 22 transition metals missed by 0.4 eV per atom on average, and a compound carries its elements' errors in proportion.", "A label such as F1 counts that element's sites, in the structure's order.", "The formation energy is relative to bcc Rb, fcc Pd (ferromagnetic in r²SCAN, unlike the real metal; the moments lower that metal by about 10 meV per Pd atom), fcc Rh and F₂ molecules.", "Our list of phases has no other structure of this formula, so none was compared.", "r²SCAN can choose the wrong magnetic order, or give one to a crystal that really has none."], "caution": "Some of these results are doubtful; see the notes after them.", "values": {"formation_energy_eV_per_atom": -1.983, "energy_above_hull_meV_per_atom": 12, "cohesive_energy_eV_per_atom": 3.71, "band_gap_eV": 1.47, "gap_is_direct": false, "least_direct_gap_eV": 1.48, "density_g_per_cm3": 4.61, "volume_Å3_per_atom": 16.36, "magnetic_order": "antiferromagnetic", "kind_of_order_is_decided_in_this_method": true, "net_moment_μB_per_formula_unit": 0.0, "dimensions_of_bonding": 3, "is_polar": false, "nearest_neighbours_Å": {"Rh–F": 1.97, "Pd–F": 2.14, "Rb–F": 2.92}, "neighbours": {"Rb": "6 F (1 at 2.92, 4 at 3.08 and 1 at 3.29 Å) [6 more F at 3.64 to 3.74 Å]", "Pd": "6 F (2 at 2.14 and 4 at 2.17 Å) [PdF₆ octahedron, angles 79 to 101°]", "Rh": "6 F (4 at 1.97 and 2 at 1.98 Å) [RhF₆ octahedron, angles 82 to 98°]", "F1": "2 Pd at 2.14 Å (122° apart) and 1 Rb at 2.92 Å", "F2": "2 Rh at 1.98 Å (140° apart) and 1 Rb at 3.29 Å", "F3": "1 Rh at 1.97 Å, 1 Pd at 2.17 Å (Rh–F–Pd 129°) and 1 Rb at 3.08 Å"}, "shortest_distances_of_other_pairs_Å": {"Rh–Rh": 3.73, "Pd–Rh": 3.73, "Pd–Pd": 3.74}, "lowest_mixture_of_other_formulas": [{"formula": "RbPdF3", "space_group": "Pm-3m", "share_of_atoms": 0.556, "formation_energy_eV_per_atom": -2.143, "structure_is_from": "the Materials Project"}, {"formula": "RhF3", "space_group": "R-3c", "share_of_atoms": 0.444, "formation_energy_eV_per_atom": -1.811, "structure_is_from": "the Materials Project"}], "energy_above_that_mixture_meV_per_atom": 12}, "structure": {"cell": {"a": 7.474, "b": 7.463, "c": 10.558}, "sites": [["Rb", "4e", 0, 0.25, 0.6246], ["Pd", "4c", 0.25, 0.25, 0.25], ["Rh", "4a", 0, 0, 0], ["F", "4e", 0, 0.25, 0.3482], ["F", "4e", 0, 0.25, 0.9365], ["F", "16j", 0.193, 0.0257, 0.126]], "relaxed_in": "r²SCAN", "before_relaxation": {"source": "a calculated one from the Alexandria database", "space_group": "Imma", "cell": {"a": 7.541, "b": 7.573, "c": 10.806}, "sites": [["Rb", "4e", 0, 0.25, 0.6201], ["Pd", "4c", 0.25, 0.25, 0.25], ["Rh", "4a", 0, 0, 0], ["F", "4e", 0, 0.25, 0.349], ["F", "4e", 0, 0.25, 0.9351], ["F", "16j", 0.1946, 0.0277, 0.125]]}}, "notes_on_the_results": {"notes": ["DFT reaches this structure both by itself and after a learned potential has taken the relaxation's first steps. No distortion of lower symmetry was looked for, except any that an order of spins or orbitals brings, so the crystal may be unstable against one.", "Through its 6 F, Pd shares corners with 2 Pd (Pd–F–Pd 122°) and 4 Rh. Through its 6 F, Rh shares corners with 4 Pd and 2 Rh (Rh–F–Rh 140°). That count leaves out Rb.", "The band gap is indirect, from Γ to the zone-boundary point k = (0.5, 0, 0.5). The least direct gap lies at Γ. Here k is in the reciprocal axes of the conventional cell.", "Without a U, the gap in r²SCAN of a compound with moments on an open d shell can be several times too narrow."]}, "run_times": {"relaxation_and_ground_state": ["The learned potential PET-MAD, first guess at the structure, which DFT may not use (18 atoms): 17 s on 4 vCPUs (AMD EPYC).", "r²SCAN single point, 8 runs (18 atoms): from 8 s (3×3×3 k-mesh, light settings) to 27 s (3×3×3 k-mesh, spin-polarised) on 4 vCPUs (Intel Xeon), summing to 2.3 min.", "r²SCAN single point, 8 runs (spin-polarised): from 16 s (18 atoms, 5×5×5 k-mesh) to 50 s (36 atoms, 32 k-points, light settings) on 16 vCPUs (Intel Xeon), summing to 3.7 min.", "r²SCAN relaxation, 3 runs (18 atoms, spin-polarised): from 20 s (5×5×5 k-mesh, 5 steps) to 31 s (72 k-points, 7 steps) on 16 vCPUs (Intel Xeon), summing to 72 s.", "r²SCAN single point with band energies, 2 runs (18 atoms, 5×5×5 k-mesh, spin-polarised): 26 s (bands at 79 k-points) and 39 s (bands at 35 k-points) on 16 vCPUs (Intel Xeon).", "Together these used 1.8 vCPU-hours."]}}